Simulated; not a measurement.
{"formula": "MgGeO3", "space_group": "C2/c", "property": "point defect", "of": {"defect": "interstitial H"}, "method": {"name": "r²SCAN supercell at one k-point, searched from several starting structures in PBEsol, corrected for its size, and set against HSE06's band edges", "program": "VASP 6.6.1, with our DFT code for the band edges and the permittivity, and pydefect 0.10.1 for the correction", "known_error": "This sort of defect wasn't checked systematically, but donors' levels deeper than 0.1 eV were 0.4 eV from measured ones on average, and anion vacancies' 0.6 eV; formation energies were 0.5 eV off for Schottky and Frenkel pairs, nearly all in halides, and a like calculation of neutral oxygen vacancies was 0.8 eV off."}, "notes": ["Charges from +1 to −1 were calculated, in a supercell of 80 atoms whose images lie 10.0 Å apart. There, at one mean-value k-point, away from Γ, VASP relaxed eleven defect structures with PBEsol, and then, with r²SCAN, the best at each charge that the defect held. A relaxation stops, often at its first step in the second functional, once it is predicted to gain under 4 meV more in the first or 8 meV in the second, and that gain is counted. One that runs out of steps may have up to 50 meV left. The size correction (after Kumagai and Oba) uses a static permittivity of 7.5 to 9.0 by axis.", "Only its likeliest places were calculated, so a lower one may have been missed. Only the nearest neighbours are listed, so longer bonds may be left out. HSE06 often makes so wide a gap too narrow, by a few tenths of an eV or, in the widest, by over 2 eV, so levels may lie further from one edge or both than is given, and one just inside the true gap may be missed. The edges' error also passes into the formation energies of charged states, and of those with a shallow or localised carrier.", "The remaining notes are on the crystal's structure and ground state.", "The gap in r²SCAN is typically 20 to 30% too narrow, by our tests."], "caution": "Some of these results are doubtful; see the notes after them.", "structure": {"cell": {"a": 9.604, "b": 8.931, "c": 5.163, "beta": 100.84}, "sites": [["Mg", "4e", 0, 0.0926, 0.25], ["Mg", "4e", 0, 0.7305, 0.25], ["Ge", "8f", 0.1997, 0.4052, 0.29], ["O", "8f", 0.116, 0.0904, 0.6309], ["O", "8f", 0.1172, 0.2566, 0.1182], ["O", "8f", 0.1389, 0.4302, 0.5981]], "relaxed_in": "r²SCAN", "starting_structure": "a measured one from the Crystallography Open Database"}, "values": {"host_band_gap_eV": 4.59, "stable_charges": null, "transition_levels": [{"charges": "+1/0", "above_valence_band_eV": null, "below_conduction_band_eV": null}, {"charges": "0/-1", "above_valence_band_eV": null, "below_conduction_band_eV": null}], "formation_energy_with_fermi_level_at_valence_band_top_eV": {"+1": -2.07, "0": null, "-1": 5.91}, "formation_energy_with_fermi_level_in_mid_gap_eV": 0.23, "growth_for_these_energies": {"favours_the_defect": "most", "chemical_potentials_from_elements_at_0_K_eV": {"H": -0.71}, "in_equilibrium_with": ["H₂ gas at 1000 K and 1 bar"]}, "unpaired_electrons": {"+1": 0, "0": 1, "-1": 0}}, "ground_state": {"method": "r²SCAN", "program": "our DFT code", "energy_above_hull_meV_per_atom": 0, "magnetic_order": "none"}, "notes_on_the_results": {"notes": ["Aligned by the mean electrostatic potential, HSE06's valence-band top lies 0.84 eV below r²SCAN's, and its conduction-band bottom 0.30 eV above r²SCAN's, whose gap is 3.45 eV with the supercell's settings. Unless it is said below, a deep level stays put while those edges move, so its depth changes by that edge's shift.", "The charges' crossing (+1/−1) lies 3.99 eV above the valence-band top.", "At a charge of +1, it has 1 O at 1.07 Å. At a charge of −1, it has 2 Ge at 1.60 Å. At a charge of 0 the defect has the localised electron. 35% of its orbital is on one Ge, with 49% in all on four O nearby. The Ge's 4 bonds to O, of 1.76 to 1.81 Å, lengthen by between 0.06 and 0.21 Å. Another bond of 1.07 Å, between one H and one O, lengthens by 0.56 Å. Farther out, one H at 2.37 Å moves most, by 0.49 Å.", "The following capture's numbers are only for information, and aren't settled, since the energy of one of its two charges isn't. At a charge of 0 the defect can capture a hole from the valence-band top, which frees 3.96 eV. The atoms then move, by 2.7 amu^½ Å in mass-weighted distance, and give 1.69 eV to phonons, so the emission peaks at 2.27 eV. Of that relaxation, 0.37 eV is the correction for the cell's size, mostly for the ions' polarisation beyond it. The motion and its forces are only those within the cell. By the forces that set off that motion, the phonons' mean energy is 75 meV, and so the Huang–Rhys factor is 22. That makes the band 0.84 eV wide at half its height in the cold, and 0.89 eV at 300 K. The two states' parabolas cross 0.76 eV up, which is the classical barrier to capture without light. Any error in HSE06's gap passes into these energies.", "At a charge of 0 the electron is loosely trapped. In our tests such ones came out up to 1.1 eV deeper than in HSE06, so that charge's energy and levels aren't settled.", "These numbers aren't settled, and are only for information. The charges that came out stable are +1, 0 and −1. With the Fermi level at the valence-band top, the formation energy came out at 1.89 eV at a charge of 0. A localised carrier's energy is from an orbital of the distorted cell without it, and moves with its band edge from r²SCAN to HSE06. Counted from the valence-band top, the runs put the level (+1/0) at 3.96 eV and the level (0/−1) at 4.02 eV.", "H₂ is taken as no richer than at 1000 K and 1 bar, and all else is at 0 K. Steam and hydrogen's other gaseous compounds are counted only as solids at 0 K, so in a crystal that hydrogen reduces easily the true formation energy is higher. With the Fermi level less than 2.07 eV above the valence-band top its energy is below zero, so it would form until it had pushed the Fermi level back."]}, "run_times": {"this_property": ["Our DFT code, r²SCAN single point (20 atoms, 48 k-points): 9 s on 4 vCPUs (AMD EPYC).", "Our DFT code, HSE06 single point with band energies (20 atoms, 30 k-points, bands at 1 k-point): 48 s on 16 vCPUs (AMD EPYC).", "Our DFT code, r²SCAN single point with band energies (20 atoms, 90 k-points, bands at 4 k-points): 15 s on 4 vCPUs (AMD EPYC).", "Our DFT code, r²SCAN DFPT Γ-point phonons, permittivity and Born charges with their ground state (20 atoms, 48 k-points, further k-points of its own for the field's response): 42 s on 16 vCPUs (AMD EPYC).", "pydefect, finite-size charge corrections, 15 runs: 2 to 4 s each on 4 vCPUs (Intel Xeon), summing to 34 s.", "Its runs, timed or not, include those on the perfect crystal, and any on an element, but not those behind its hull of competing phases."]}}